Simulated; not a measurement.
{"material": "Fm-3m Ir(111) on P6₃/mmc Pm(0001)", "family": "joints between two conductors", "design": {"substrate": "Pm", "film": "Ir", "fit": 1}, "method": "One abrupt interface between two stoichiometric slabs in vacuum, at 0 K, with the film strained to the substrate. Indices are on the axes of each space group's standard setting. Each crystal was relaxed beforehand in r²SCAN+rVV10 in VASP. The learned potential PET-MAD ranked its faces and endings, and with D3 chose the arrangement, and but for magnetic metals and some other magnets set the film's thinning and inner displacements and each slab's far face, which DFT holds as they are. r²SCAN+rVV10 in our DFT code (PAW, 480 eV, dipole correction) relaxed up to 6 Å on each side of the interface, and the same atoms of each slab alone, for up to three pairs of endings. The values are those of the pair with the highest work of separation less the cost of its two cuts, which is the potential's less what the bare slabs gain in DFT.", "check_against_measurements": {"summary": "The works were compared with published values for 30 pairs. The 6 pairs of solid elements, whose values rest on estimated surface energies, were 0.27 J/m² off (root mean square), but the 24 of a metal on a carbide, nitride or boride, mostly measured as liquid drops and then raised by 28% (the median by which the solid metals' calculated surface energies exceed their liquids' measured surface tensions), were 1.3 J/m² too high on average, and their differences hardly beat predicting none (1.15 against 1.26 J/m²). The work functions of 41 faces, nearly all of elements, were 0.31 eV off, and 0.11 eV too low on average. Works between other compounds, and the distance, are unchecked. About a fifth of the library was added after this comparison: most of its magnets, ordered alloys and semimetals, every crystal of over 24 atoms, and those with Pr, Nd or a noble gas.", "properties": {"work of separation": {"bar": "missed, with an error in a change of 1.18 J/m², against a bar of 0.45 and 1.44 for predicting no change", "least_change_taken_as_resolved": "1.45 J/m²"}, "contact potential": {"bar": "missed, with an error in a change of 0.41 eV, against a bar of 0.30 and 0.82 for predicting no change", "least_change_taken_as_resolved": "0.45 eV"}}}, "warnings": ["The 4f electrons of Pm are held in the core, as for a trivalent atom, by pslibrary's PAW files with an added f projector that was set by agreement with VASP.", "Nothing tests how far the two crystals would react in time, or whether this interface could be grown. Other faces, endings or oxygen contents can give very different values."], "caution": "Some of these results are doubtful; see the notes after them.", "substrate": {"formula": "Pm", "space_group": "P6_3/mmc", "lattice_lengths_A": [3.66, 3.66, 11.747], "face": "(0001)", "cells_in_the_ending": 1, "outer_planes_before_relaxing": "Pm, Pm at 2.9 Å", "bare_work_function_eV": 3.34}, "film": {"formula": "Ir", "space_group": "Fm-3m", "lattice_lengths_A": [3.833, 3.833, 3.833], "face": "(111)", "cells_in_the_ending": 1, "outer_planes_before_relaxing": "Ir, Ir at 2.2 Å", "note": "The lattice lengths are the unstrained crystal's, and the bare levels the strained film's.", "bare_work_function_eV": 5.57}, "fit": "7 cells of Ir(111) on 4 of Pm(0001), with [3-1-2] along [11-20], in 46.4 Å² and 58 atoms; the film is strained by +2.1% and +2.1% in the plane and −0.9% along its normal", "values": {"work_of_separation_J_per_m2": 4.48, "shortest_distance_across_A": 2.6, "contact_potential_eV": 2.23}, "standard_errors": {}, "definitions": {"work_of_separation_J_per_m2": "The energy to part the interface into two relaxed slabs, with the film still strained.", "shortest_distance_across_A": "The shortest distance between an atom of the substrate and one of the film.", "contact_potential_eV": "The film's work function less the substrate's, on the bare faces that join."}, "search": ["the learned potential PET-MAD, with D3's dispersion, relaxed 32 placings, and has a work of separation of 4.30 J/m² for this one", "Pm ends, before relaxing and in one cell of its face, in Pm, Pm at 2.9 Å", "the potential has no spin, and was given La in place of Pm"], "other_endings": [], "bonding": "shortest distance across 2.60 Å (Ir–Pm, the film's atom first); contacts within 1.17 times their covalent radii and 0.7 Å of both atoms' shortest: Ir–Pm 28.0 per nm² at 2.60–3.38 Å", "structure": {"cell_A": [[7.321, 0.0, 0.0], [-3.66, 6.34, 0.0], [0.0, 0.0, 35.84]], "symbols": "Pm Pm Pm Pm Pm Pm Pm Pm Pm Pm Pm Pm Pm Pm Pm Pm Ir Ir Ir Ir Ir Ir Ir Ir Ir Ir Ir Ir Ir Ir Ir Ir Ir Ir Ir Ir Ir Ir Ir Ir Ir Ir Ir Ir Ir Ir Ir Ir Ir Ir Ir Ir Ir Ir Ir Ir Ir Ir", "substrate_atoms": 16, "positions_from_the_learned_potential_A": [[0.02, 2.11, 6.83], [-3.64, 6.33, 9.69], [-1.64, 5.56, 12.73], [3.07, 4.0, 15.71], [-1.82, 5.28, 6.83], [-1.81, 3.16, 9.69], [0.2, 2.36, 12.59], [4.87, 0.78, 15.7], [3.68, 2.11, 6.83], [0.02, 6.33, 9.69], [2.04, 5.59, 12.56], [-0.56, 3.94, 15.72], [1.85, 5.28, 6.83], [1.85, 3.16, 9.69], [3.85, 2.35, 12.64], [1.26, 0.76, 15.75], [0.7, 2.33, 29.01], [2.27, 2.03, 26.88], [1.75, 3.54, 24.69], [0.7, 2.34, 22.48], [2.28, 2.05, 20.35], [1.71, 3.5, 18.06], [5.41, 1.42, 29.01], [-0.34, 1.12, 26.88], [-0.87, 2.63, 24.69], [5.4, 1.42, 22.49], [-0.37, 1.11, 20.35], [-0.87, 2.58, 18.05], [3.84, 5.95, 29.01], [-1.91, 5.65, 26.88], [1.23, 0.82, 24.69], [3.83, 5.94, 22.48], [-1.89, 5.64, 20.35], [1.23, 0.82, 18.27], [2.8, 0.52, 29.01], [4.36, 0.22, 26.88], [3.84, 1.73, 24.69], [2.81, 0.52, 22.48], [4.38, 0.22, 20.29], [3.81, 1.76, 18.03], [1.23, 5.05, 29.01], [2.8, 4.75, 26.88], [2.27, 6.25, 24.69], [1.23, 5.05, 22.47], [2.79, 4.72, 20.29], [2.32, 6.24, 18.04], [3.32, 3.24, 29.01], [4.89, 2.94, 26.88], [4.36, 4.44, 24.69], [3.32, 3.24, 22.49], [4.89, 2.93, 20.29], [4.42, 4.47, 18.04], [-1.39, 4.14, 29.01], [0.18, 3.84, 26.88], [-0.34, 5.35, 24.69], [-1.38, 4.13, 22.48], [0.17, 3.85, 20.29], [-0.36, 5.41, 18.04]], "relaxed_positions_A": [[0.02, 2.11, 6.83], [-3.64, 6.33, 9.69], [-1.81, 5.22, 12.61], [3.65, 4.16, 15.71], [-1.82, 5.28, 6.83], [-1.81, 3.16, 9.69], [0.01, 2.04, 12.63], [5.47, 0.97, 15.71], [3.68, 2.11, 6.83], [0.02, 6.33, 9.69], [1.84, 5.22, 12.62], [0.04, 4.14, 15.71], [1.85, 5.28, 6.83], [1.85, 3.16, 9.69], [3.65, 2.05, 12.64], [1.83, 0.97, 15.7], [1.27, 2.47, 29.03], [2.84, 2.17, 26.9], [2.31, 3.68, 24.72], [1.26, 2.48, 22.52], [2.84, 2.19, 20.37], [2.26, 3.63, 18.11], [5.97, 1.57, 29.03], [0.22, 1.27, 26.9], [-0.3, 2.77, 24.72], [5.97, 1.57, 22.52], [0.2, 1.25, 20.37], [-0.33, 2.7, 18.09], [4.4, 6.09, 29.03], [-1.35, 5.79, 26.9], [1.79, 0.96, 24.72], [4.4, 6.09, 22.52], [-1.33, 5.78, 20.37], [1.79, 0.96, 18.3], [3.36, 0.66, 29.03], [4.93, 0.36, 26.9], [4.4, 1.87, 24.72], [3.36, 0.66, 22.52], [4.94, 0.37, 20.32], [4.36, 1.93, 18.09], [1.79, 5.19, 29.03], [3.36, 4.89, 26.9], [2.83, 6.4, 24.72], [1.79, 5.19, 22.5], [3.36, 4.87, 20.32], [2.9, 6.37, 18.11], [3.88, 3.38, 29.03], [5.45, 3.08, 26.9], [4.93, 4.59, 24.72], [3.88, 3.39, 22.52], [5.45, 3.08, 20.31], [5.01, 4.6, 18.1], [-0.82, 4.28, 29.03], [0.74, 3.98, 26.9], [0.22, 5.49, 24.72], [-0.82, 4.28, 22.52], [0.73, 3.99, 20.32], [0.21, 5.56, 18.11]], "largest_force_eV_per_A": 0.073}, "notes_on_the_results": {"warnings": ["The joined cell has rearranged, moving an atom of Pm in Pm by 2.2 Å, and another search could end elsewhere.", "Alone, the slab of Pm has rearranged, moving an atom of Pm by 2.1 Å, much as in the joined cell. Its bare levels are that slab's, and the work is measured against it."]}, "run_times": ["structure search with the learned potential PET-MAD and D3 (58 atoms): 131 s on 16 vCPUs (AMD EPYC).", "r²SCAN+rVV10 relaxation of a slab in our DFT code, 2 runs (42 to 58 atoms): 54 to 1,222 s each on 16 vCPUs (AMD EPYC, Intel Xeon).", "r²SCAN+rVV10 single point of a slab in our DFT code, 2 runs (42 to 58 atoms): 44 to 185 s each on 16 vCPUs (AMD EPYC).", "r²SCAN+rVV10 relaxation of a slab in our DFT code (16 atoms): 207 s on 16 vCPUs (AMD EPYC).", "r²SCAN+rVV10 single point of a slab in our DFT code (16 atoms): 62 s on 16 vCPUs (AMD EPYC)."]}